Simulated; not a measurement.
{"formula": "AuBi2As", "space_group": "R3m", "property": "electric field gradients and quadrupole couplings", "method": {"name": "r²SCAN+rVV10", "program": "dft", "known_error": "These runs use's own PAW data, which differ from the ground state's."}, "notes": ["Spin–orbit coupling is left out, which can move the gradients at and beside Au and Bi. In our tests it moved some heavy elements' by next to nothing, and Bi's in Bi₂Se₃ by over half."], "caution": "Some of these results are doubtful; see the notes after them.", "structure": {"cell": {"a": 4, "c": 22.371}, "sites": [["Au", "3a", 0, 0, 0], ["Bi", "3a", 0, 0, 0.2486], ["Bi", "3a", 0, 0, 0.4158], ["As", "3a", 0, 0, 0.8313]], "relaxed_in": "r²SCAN+rVV10", "starting_structure": "a calculated one from the Alexandria database"}, "values": {"sites": {"Au": {"Vzz_1e21_V_per_m2": -6.82, "asymmetry": 0.0, "isotope": "197Au", "quadrupole_coupling_size_MHz": 90.2, "highest_NQR_line_MHz": 45.1}, "Bi1": {"Vzz_1e21_V_per_m2": 5.14, "asymmetry": 0.0, "Vzz_axis": "along c", "isotope": "209Bi", "quadrupole_coupling_size_MHz": 52.4, "highest_NQR_line_MHz": 8.74}, "Bi2": {"Vzz_1e21_V_per_m2": -5.06, "asymmetry": 0.0, "Vzz_axis": "along c", "isotope": "209Bi", "quadrupole_coupling_size_MHz": 51.7, "highest_NQR_line_MHz": 8.61}, "As": {"Vzz_1e21_V_per_m2": 4.27, "asymmetry": 0.0, "isotope": "75As", "quadrupole_coupling_size_MHz": 32.1, "highest_NQR_line_MHz": 16.1}}}, "ground_state": {"method": "r²SCAN+rVV10", "program": "dft", "energy_above_hull_meV_per_atom": 115, "magnetic_order": "none"}, "notes_on_the_results": {"notes": ["The gradients are for atoms at rest. Vzz is the tensor's principal value of largest size. A coupling is the size of eQVzz/h, for the isotope's tabulated quadrupole moment Q (Stone, IAEA, INDC(NDS)-0833, 2021, and for Bi arXiv:2503.19488). A site's number counts its element's sites in the structure's order.", "At Bi2, a coarser mesh of k-points changes the gradient by 6%.", "By Löwdin's projections in the DFT code, Bi1's p orbital along the axis of Vzz holds 0.98 electrons, and the two across it 1.00 each on average; Bi2's p orbital along the axis of Vzz holds 1.01 electrons, and the two across it 0.99 each on average. These counts move charge from anions to cations, so they compare only between sites with like neighbours, and to about 0.03 electron. In our tests an imbalance of under 0.2 electron followed the gradient poorly.", "The gradient at Au is less sure than the known error says. Those of linear gold(I) were 11 to 38% too small, and those of square-planar gold(III) up to 1.9 mm/s off, most of all where the measured one is near zero.", "At Au and As, a coarser mesh of k-points may change the gradient by up to a quarter, or by 0.04 × 10²¹ V/m² where it is small."]}, "run_times": {"this_property": ["r²SCAN+rVV10 single point with electric field gradients (4 atoms, 10,800 k-points): 4.9 min on 4 vCPUs (Intel Xeon).", "r²SCAN+rVV10 single point with electric field gradients on a coarser k-mesh as a check (4 atoms, 4,624 k-points): 75 s on 4 vCPUs (Intel Xeon).", "r²SCAN+rVV10 single point (4 atoms, 2,646 k-points): 79 s on 4 vCPUs (Intel Xeon).", "Together these used 30 vCPU-minutes."]}}